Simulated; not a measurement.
{"step": "COH* → OH* + C*", "face": "CoAl(110)", "about": "Part of a network of reactions for the thermal atomic layer deposition of CoAl on itself. The slab was cut from the crystal at rev-vdW-DF2's lattice (a = 2.839 Å), and is 6.2 Å thick, with its lowest 50% of atoms held and Al and Co outermost. It's the face that NiAl and RhAl have lowest in rev-vdW-DF2, and its surface energy is 5% above that of CoAl's own lowest, (210), at the middle of the film's range of chemical potentials. In rev-vdW-DF2's tests of this slab with Cl, CO and an adatom, a finer k-mesh than the energies' moved an energy of adsorption by up to 0.02 eV (0.8%), a wider cell (where the site was the same) by 0.006 eV (0.3%), and more held layers by 0.04 eV (1.9%), where the percentages are of those energies' mean size. The clean slab has no moment in rev-vdW-DF2, but r²SCAN+rVV10 has a magnetic state that is 41 meV an atom lower, which isn't used.", "method": "Plane-wave PAW DFT in our DFT code. rev-vdW-DF2 made the structures and vibrations, from starts that learned potentials proposed, and r²SCAN+rVV10, optB88-vdW and RPBE are single points on those structures. optB88-vdW is close kin to rev-vdW-DF2, so their agreement shows little, and RPBE has no dispersion, so it binds large fragments too weakly. A star marks what is adsorbed. Each fragment is alone in its cell on a clean face, where a film that grows is crowded and rough. Energies are electronic, with no zero-point energy unless they say so. The slab is Al32Co32, with its lowest 32 atoms held, in a cell of 0.91 nm² by 22.5 Å, with a dipole correction. Its k-mesh is 2×2 shifted for structures and 3×3 shifted for energies, which are extrapolated from a Gaussian smearing of 0.2 eV. Each energy had a search for lower electronic states. rev-vdW-DF2's also tested for a magnet, and the other methods have spin only where it found one. Wavenumbers are with the slab held still, so by the reduced mass the stretch of a bond to one of its atoms is too low, by up to about half where that atom is much the lighter. Reactants and products are each at their lowest found, and apart, from runs that aren't among those timed here. Atoms count as bonded within 1.22 times the sum of their covalent radii plus 0.1 Å, and hollows of different stacking aren't told apart.", "search": "The learned potential PET-MAD began 18 scans and 40 guesses with the bonds half made, and refined the lowest, which it also tried at 24 other places. Another learned potential climbed from 32 copies of the lowest tops. DFT tried 2 of the lowest paths, and a lower one may exist. Moves between sites and conformers are taken to be faster than the step. One calculator jumped between all these structures, which is the likely cause of any warning on its trajectory's energy.", "known_errors": ["Against 15 barriers of small molecules on Ru, Rh, Ir and NiAl, derived from measurements (three are those of functionals that match molecular beams, one of them RPBE), the mean absolute error was 0.41 eV (46% of the mean size) in rev-vdW-DF2, 0.50 (55%) in r²SCAN+rVV10, 0.35 (39%) in optB88-vdW and 0.16 (18%) in RPBE. On average rev-vdW-DF2 put the 7 from the gas 0.56 eV (77%) too low, the 5 splittings on the surface 0.29 eV (31%) too low and the 3 recombinations 0.28 eV (22%) too high. In rev-vdW-DF2, 29 differences between them of over 0.2 eV (0.87 on average) were 58% off, and 86% had the right sign. So rev-vdW-DF2 missed our pass mark (0.2 eV and 25%, with differences under 50% off and 85% right in sign). RPBE met it. Trends between faces are barely tested. No measured case had a halogen, a precursor or a large ligand, or was on Mo or a silicide.", "A random 162 steps were searched again on PET-MAD alone, about three times as hard and from another seed. In rev-vdW-DF2 its top was over 0.1 eV lower (about 14% of a typical barrier) in 24, and that much higher in 11. Only 10 of the lower ones were converged saddles that lead to the products, and those were at most 0.5 eV lower.", "As a test of the program alone, VASP made r²SCAN+rVV10 single points on the same structures for 1099 steps of smaller fragments without spin. Its barriers differed from our DFT code's by a mean 0.004 eV (0.6% of their mean size), and by at most 0.03."], "outcome": "The top is a saddle that was converged on DFT's forces, with a negative curvature along its mode. DFT relaxations from its two sides gave the structures before and after it. Those could stop at 0.05 eV/Å, so either may be a shelf and no true minimum.", "top_above_the_reactants_eV": {"rev-vdW-DF2": 0.97, "r²SCAN+rVV10": 1.1, "optB88-vdW": 0.88, "RPBE": 1.05, "range": "0.22 eV, 22% of their mean size (0.22 eV without RPBE)"}, "reaction_energy_eV": {"rev-vdW-DF2": -0.38, "r²SCAN+rVV10": -0.64, "optB88-vdW": -0.45, "RPBE": 0.08, "range": "0.72 eV, 186% of their mean size (0.26 eV without RPBE)", "signs": "differ, but only by RPBE's"}, "rates": {"about": "By transition-state theory, at kT/h over the highest in free energy of the top and the two sides, with no tunnelling, diffusion or count of equivalent paths. Where two fragments meet, a constant is per site, and is to be multiplied by both coverages. The adsorbate's atoms vibrate harmonically on a rigid slab, with imaginary modes and those under 50 cm⁻¹ raised to that, which understates the entropy of what is loosely bound.", "°C": [200, 300, 400], "forward": {"rev-vdW-DF2_zero_point_change_to_the_top_eV": -0.05, "rev-vdW-DF2_prefactor_over_the_top_at_300_°C_per_s": "3.6e+12", "log10_rate_constant_per_s": {"rev-vdW-DF2": [2.7, 4.5, 5.7], "r²SCAN+rVV10": [1.3, 3.3, 4.7], "optB88-vdW": [3.7, 5.3, 6.4], "RPBE": [1.9, 3.8, 5.1], "range": [2.4, 2.0, 1.7], "range_without_RPBE": [2.4, 2.0, 1.7]}}, "backward": {"rev-vdW-DF2_zero_point_change_to_the_top_eV": -0.04, "rev-vdW-DF2_prefactor_over_the_top_at_300_°C_per_s": "1.0e+13", "log10_rate_constant_per_s": {"rev-vdW-DF2": [-1.0, 1.4, 3.2], "r²SCAN+rVV10": [-5.2, -2.0, 0.3], "optB88-vdW": [-0.9, 1.6, 3.3], "RPBE": [3.0, 4.8, 6.0], "range": [8.2, 6.8, 5.7], "range_without_RPBE": [4.3, 3.6, 3.0]}}}, "in_rev-vdW-DF2": {"apart": {"COH*": "C to 2 Al and 2 Co", "C*": "C to 3 Al and 2 Co", "OH*": "O to 1 Al and 2 Co"}, "along_the_path": {"before": {"eV_against_the_top_on_the_structures_mesh": -0.96, "parting_C1–O2_Å": 1.33, "bonded": "C to 2 Al and 2 Co"}, "top": {"eV_against_the_top_on_the_structures_mesh": 0.0, "parting_C1–O2_Å": 1.87, "bonded": "C to 2 Al and 2 Co; O to 1 Al"}, "after": {"eV_against_the_top_on_the_structures_mesh": -0.96, "parting_C1–O2_Å": 3.23, "bonded": "C to 2 Al and 2 Co; O to 1 Al and 1 Co"}}, "at_the_top": {"bonds_to_the_slab_Å": {"C1–Co(s)": [1.76, 1.76], "C1–Al(s)": [2.22, 2.33], "O2–Al(s)": [1.88]}, "own_bonds_Å": {"O2–H3": 0.98}, "bader_charge_e": -1.37, "bader_charges_e": {"C1": -0.78, "O2": -1.14, "H3": 0.55}, "work_function_eV": {"clean": 5.0, "with_it": 4.91}, "d_band_centre_of_the_bonded_atoms_when_clean_eV": -0.72, "largest_move_of_a_slab_atom_Å": 0.44, "wavenumbers_cm-1": "255i 155 279 439 564 577 674 707 3618", "structure_Å": "C1 0.00 0.00 0.96; O2 1.21 -0.79 2.14; H3 0.70 -1.48 2.62; Al(s) -1.75 1.23 0.03; Al(s) 1.75 -1.23 0.40; Co(s) -0.82 -1.08 -0.16; Co(s) 0.74 1.12 -0.17"}}, "run_times": ["a search for a fragment's poses with the learned potential PET-MAD (67 atoms): 149 s on 16 vCPUs (AMD EPYC).", "a search for a step's saddles with the learned potential PET-MAD (67 atoms): 1,726 s on 16 vCPUs (AMD EPYC).", "rev-vdW-DF2 search for a saddle and its ends in our DFT code, with the learned potential PET-MAD choosing the steps (67 atoms): 622 s on 16 vCPUs (AMD EPYC).", "rev-vdW-DF2 relaxation of a slab in our DFT code (64 atoms): 17 s on 16 vCPUs (AMD EPYC).", "rev-vdW-DF2 single point on a slab in our DFT code, with a search for lower electronic states, 3 runs (64 to 67 atoms): 11 to 318 s each on 16 vCPUs (AMD EPYC).", "r²SCAN+rVV10 single point on a slab in our DFT code, with a search for lower electronic states, 2 runs (64 to 67 atoms): 62 to 96 s each on 16 vCPUs (AMD EPYC).", "optB88-vdW single point on a slab in our DFT code, with a search for lower electronic states, 2 runs (64 to 67 atoms): 23 to 38 s each on 16 vCPUs (AMD EPYC).", "RPBE single point on a slab in our DFT code, with a search for lower electronic states, 2 runs (64 to 67 atoms): 15 to 28 s each on 16 vCPUs (AMD EPYC).", "searches for saddles and their ends with a learned potential, and not DFT (67 atoms): 21 s on one shared H100.", "rev-vdW-DF2 force constants of an adsorbate by finite differences in our DFT code (67 atoms): 184 s on 16 vCPUs (AMD EPYC)."]}